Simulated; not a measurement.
{"formula": "TiRh2Au", "space_group": "P4/mmm", "property": "electric field gradients and quadrupole couplings", "method": {"name": "r²SCAN", "program": "dft", "known_error": "These runs use the DFT code's usual PAW data, as the ground state did."}, "notes": ["The gradients are for atoms at rest. Vzz is the tensor's principal value of largest size. A coupling is the size of eQVzz/h, for the isotope's tabulated quadrupole moment Q (Stone, IAEA, INDC(NDS)-0833, 2021).", "Spin–orbit coupling is left out, which can move the gradients at and beside Au. In our tests it moved some heavy elements' by next to nothing, and Bi's in Bi₂Se₃ by over half.", "The gradients are those of the magnetic state, whose order, uneven filling of the orbitals or slight distortion can give a site a gradient or an asymmetry that the structure's symmetry forbids. Where it makes a site's atoms differ, the largest is given. An NQR line leaves out the hyperfine field of that order, which would split it."], "caution": "Some of these results are doubtful; see the notes after them.", "structure": {"cell": {"a": 3.969, "c": 3.75}, "sites": [["Ti", "1a", 0, 0, 0], ["Rh", "2e", 0, 0.5, 0.5], ["Au", "1c", 0.5, 0.5, 0]], "relaxed_in": "r²SCAN", "starting_structure": "a calculated one from the Alexandria database"}, "values": {"sites": {"Ti": {"Vzz_1e21_V_per_m2": -0.86, "asymmetry": 0.0, "isotope": "49Ti", "quadrupole_coupling_size_MHz": 5.13, "highest_NQR_line_MHz": 1.1}, "Rh": {"Vzz_1e21_V_per_m2": -4.31, "asymmetry": 0.29}, "Au": {"Vzz_1e21_V_per_m2": -6.54, "asymmetry": 0.0, "Vzz_axis": "along c", "isotope": "197Au", "quadrupole_coupling_size_MHz": 86.5, "highest_NQR_line_MHz": 43.2}}}, "ground_state": {"method": "r²SCAN", "program": "dft", "energy_above_hull_meV_per_atom": 18, "magnetic_order": "ferromagnetic", "kind_of_order_is_decided_in_this_method": false}, "notes_on_the_results": {"notes": ["By Löwdin's projections in the DFT code, Au's d orbitals hold 9.51 electrons, and dxy + dx²−y² − (dxz + dyz)/2 − dz² is −0.01, with z along the axis of Vzz. These counts move charge from anions to cations, so they compare only between sites with like neighbours, and to about 0.03 electron. A positive imbalance makes Vzz more positive, but uneven p orbitals, which aren't counted, often outweigh it.", "The gradient at Au is less sure than the known error says. Those of linear gold(I) were 11 to 38% too small, and those of square-planar gold(III) up to 1.9 mm/s off, most of all where the measured one is near zero.", "At Ti and Rh, a coarser mesh of k-points may change the gradient by up to a quarter, or by 0.04 × 10²¹ V/m² where it is small.", "The remaining notes are on the crystal's structure and ground state.", "The magnetic order is undecided, since the lowest states are too close to rank with confidence. DFT often gives a metal weak moments that the real one lacks, so this one's may not be real."]}, "run_times": {"this_property": ["r²SCAN single point with electric field gradients (4 atoms, 16,464 k-points, spin-polarised): 81 s on 16 vCPUs (Intel Xeon).", "r²SCAN single point with electric field gradients on a coarser k-mesh as a check (4 atoms, 6,656 k-points, spin-polarised): 5.2 min on 4 vCPUs (Intel Xeon).", "r²SCAN single point (4 atoms, 3,528 k-points, spin-polarised): 81 s on 4 vCPUs (AMD EPYC).", "Together these used 48 vCPU-minutes."]}}